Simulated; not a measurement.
{"formula": "WFe2Pt", "space_group": "I-4m2", "property": "plasma frequency and Fermi velocity", "method": {"name": "r²SCAN", "program": "The DFT code and BoltzTraP2 26.3.1", "known_error": "In our tests on 28 metals, its plasma frequencies missed the measured ones by 13% in the median and were mostly too high, most of all in the magnets Fe and FeSn, at 1.7 and 2.6 times the measured."}, "notes": ["BoltzTraP2 interpolated the bands from 330 irreducible k-points. The sums over the Fermi surface are at 300 K, without spin–orbit coupling. The plasma frequency is Drude's, unscreened. All electrons are taken to have one mean free path λ, which isn't calculated. Correlations that make electrons heavier are left out.", "These are the figures of the magnetic order that is given, and can change much with that order.", "The remaining notes are on the crystal's structure and ground state.", "r²SCAN puts the magnetic metals Cr, Fe and Co too low in energy beside many of their compounds, so one that has been made can seem unstable, most of all where that element is among its competing phases.", "r²SCAN can give a metal moments that are too large, or that the real one lacks, and can choose the wrong order."], "values": {"plasma_frequency_eV": 3.89, "rms_fermi_velocity_1e5_m_per_s": 3.65, "resistivity_times_mean_free_path_1e-16_ohm_m2": 13.2, "lowest_plasma_frequency_eV": 3.2, "highest_plasma_frequency_eV": 4.19, "resistivity_times_mean_free_path_along_best_axis_1e-16_ohm_m2": 11.8, "resistivity_times_mean_free_path_along_worst_axis_1e-16_ohm_m2": 17.0, "spin_polarisation_of_current_percent": -38}, "structure": {"cell": {"a": 3.723, "c": 7.785}, "sites": [["W", "2a", 0, 0, 0], ["Fe", "2b", 0, 0, 0.5], ["Fe", "2c", 0, 0.5, 0.25], ["Pt", "2d", 0, 0.5, 0.75]], "relaxed_in": "r²SCAN", "starting_structure": "a calculated one from the Alexandria database"}, "ground_state": {"method": "r²SCAN", "program": "dft", "energy_above_hull_meV_per_atom": 166, "magnetic_order": "ferrimagnetic"}, "notes_on_the_results": {"notes": ["The plasma frequency is 4.19 eV in the ab plane and 3.20 along c, with a root mean square of 3.89.", "The resistivity times λ is 11.8 × 10⁻¹⁶ Ω m² in the ab plane and 17.0 along c, with a harmonic mean of 13.2.", "The mean plasma frequency is 2.16 eV for the majority spin and 3.23 eV for the minority spin, which add in squares. In these sums the two spins have 0.22 and 0.37 states per eV and atom, with root-mean-square velocities of 3.35 and 3.81 × 10⁵ m/s. With one relaxation time, the current's spin polarisation is 38%, in favour of the minority spin."]}, "run_times": {"this_property": ["r²SCAN single point with band energies, 3 runs (4 atoms, 3,888 k-points, spin-polarised): from 12 s (bands at 153 k-points) to 14 s (bands at 330 k-points) on 16 vCPUs (AMD EPYC), summing to 39 s.", "BoltzTraP2, band interpolation and Boltzmann transport, 2 runs (4 atoms, 9 bands): 9 s (330 irreducible k-points) and 10 s (153 irreducible k-points) on 4 vCPUs (AMD EPYC).", "Together these used 12 vCPU-minutes."]}}